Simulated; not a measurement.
{"formula": "MgCo4In6", "space_group": "I-42m", "property": "plasma frequency and Fermi velocity", "method": {"name": "r²SCAN", "program": "The DFT code and BoltzTraP2 26.3.1", "known_error": "In our tests on 28 metals, its plasma frequencies missed the measured ones by 13% in the median and were mostly too high, most of all in the magnets Fe and FeSn, at 1.7 and 2.6 times the measured."}, "notes": ["BoltzTraP2 interpolated the bands from 604 irreducible k-points. The sums over the Fermi surface are at 300 K, without spin–orbit coupling, averaged over magnetic domains. The plasma frequency is Drude's, unscreened. All electrons are taken to have one mean free path λ, which isn't calculated. Correlations that make electrons heavier are left out.", "These are the figures of the magnetic order that is given, and can change much with that order.", "The remaining notes are on the crystal's structure and ground state.", "r²SCAN puts the magnetic metals Cr, Fe and Co too low in energy beside many of their compounds, so one that has been made can seem unstable, most of all where that element is among its competing phases.", "r²SCAN can give a metal moments that are too large, or that the real one lacks, and can choose the wrong order."], "caution": "Some of these results are doubtful; see the notes after them.", "structure": {"cell": {"a": 6.669, "c": 9.625}, "sites": [["Mg", "2a", 0, 0, 0], ["Co", "8i", 0.1539, 0.1539, 0.4396], ["In", "4c", 0, 0.5, 0], ["In", "8i", 0.1762, 0.1762, 0.7255]], "relaxed_in": "r²SCAN", "starting_structure": "a calculated one from the Alexandria database"}, "values": {"plasma_frequency_eV": 1.17, "rms_fermi_velocity_1e5_m_per_s": 2.18, "resistivity_times_mean_free_path_1e-16_ohm_m2": 86.9, "lowest_plasma_frequency_eV": 1.07, "highest_plasma_frequency_eV": 1.35, "resistivity_times_mean_free_path_along_best_axis_1e-16_ohm_m2": 65.8, "resistivity_times_mean_free_path_along_worst_axis_1e-16_ohm_m2": 104}, "ground_state": {"method": "r²SCAN", "program": "dft", "energy_above_hull_meV_per_atom": 65, "magnetic_order": "antiferromagnetic"}, "notes_on_the_results": {"notes": ["The plasma frequency is 1.07 eV in the ab plane and 1.35 along c, with a root mean square of 1.17. On their own k-mesh, these sums have 0.21 states per eV and atom at the Fermi level.", "The resistivity times λ is 104 × 10⁻¹⁶ Ω m² in the ab plane and 65.8 along c, with a harmonic mean of 86.9.", "In this method it has few carriers, whose number rests on a slight overlap of the bands, so these figures are only rough.", "The remaining notes are on the crystal's structure and ground state.", "In its magnetic order, a distortion strains the crystal by up to 0.6% and shifts atoms by up to 0.03 Å, which is averaged out in the structure that is given."]}, "run_times": {"this_property": ["r²SCAN single point with band energies, 8 runs (22 atoms, 216 k-points, spin-polarised): from 2.0 min (bands at 42 k-points) to 8.8 min (bands at 320 k-points) on 16 vCPUs, summing to 38 min.", "BoltzTraP2, band interpolation and Boltzmann transport, 4 runs (22 atoms, 22 bands): from 3 s (42 irreducible k-points) to 8 s (604 irreducible k-points) on 4 vCPUs (AMD EPYC), summing to 18 s.", "Together these used 10 vCPU-hours."]}}